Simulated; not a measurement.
{"formula": "C16H19CrS2", "space_group": "P-1", "property": "relaxed structure and formation energy", "method": {"name": "r²SCAN+rVV10", "program": "dft", "known_error": "On molecular and organic crystals with hydrogen in our tests, none with a Hubbard U, it put 14 formation energies 0.1 eV per atom below their measured enthalpies, and made volumes 5% too small, on average. Its competing phases and elements may have used any of our builds. Put on one zero, their energies agreed within 0.13 meV per atom in nine of ten, but about one magnetic run in fifty ended in another state."}, "notes": ["The hull is built from a list of measured and predicted phases of these elements, in the same method. Most of those were relaxed by a learned potential and then loosely by DFT, which in a few left the potential's cell as it was.", "In our tests the cohesive energies of 22 transition metals missed by 0.4 eV per atom on average, and a compound carries its elements' errors in proportion.", "The formation energy leaves out zero-point energy, which matters with so much hydrogen.", "The cohesive energy is relative to free atoms, and not to free molecules.", "An organic compound can lie far above the hull and still keep, since its bonds change only over high barriers.", "The groups are judged by their atoms' distances, and leave out bonds to metals.", "A label such as C1 counts that element's sites, in the structure's order.", "Our list of phases has no other structure of this formula, so none was compared.", "Without a U, the gap in r²SCAN+rVV10 of a compound with moments on an open d shell can be several times too narrow.", "r²SCAN+rVV10 can choose the wrong magnetic order, or give one to a crystal that really has none."], "caution": "Some of these results are doubtful; see the notes after them.", "values": {"formation_energy_eV_per_atom": -0.111, "energy_above_hull_meV_per_atom": 120, "cohesive_energy_eV_per_atom": 4.79, "band_gap_eV": 2.19, "gap_is_direct": false, "least_direct_gap_eV": 2.21, "density_g_per_cm3": 1.51, "volume_Å3_per_atom": 9.48, "magnetic_order": "antiferromagnetic", "kind_of_order_is_decided_in_this_method": true, "net_moment_μB_per_formula_unit": 0.0, "covalent_groups_of_non_metals_per_formula_unit": {"C10H15": 1, "C6H4S2": 1}, "dimensions_of_bonding": 0, "is_polar": false, "nearest_neighbours_Å": {"C–H": 1.08, "C–C": 1.39, "C–S": 1.75, "Cr–C": 2.21}, "neighbours": {"Cr": "5 C at 2.21 to 2.26 Å, 3 S (1 at 2.35, 1 at 2.36 and 1 at 2.38 Å) and 1 Cr at 3.06 Å", "C1, C2, C3, C8 and C9": "3 C at 1.42 to 1.49 Å and 1 Cr at 2.21 to 2.26 Å", "C4, C7, C11, C13 and C16": "3 H at 1.09 to 1.10 Å and 1 C at 1.49 Å", "C5 and C10": "2 C at 1.40 to 1.41 Å (118 to 120° apart) and 1 S at 1.75 to 1.77 Å", "C6, C12, C14 and C15": "1 H at 1.08 to 1.09 Å and 2 C at 1.39 to 1.40 Å (C–C–C 120 to 121°)", "H1, H2, H3, H4, H5, H6, H7, H8, H9, H10, H11, H12, H13, H14, H15, H16, H17, H18 and H19": "1 C at 1.08 to 1.10 Å", "S1": "1 C at 1.75 Å and 1 Cr at 2.35 Å (C–S–Cr 102°)", "S2": "1 C at 1.77 Å and 2 Cr at 2.36 and 2.38 Å"}, "lowest_mixture_of_other_formulas": [{"formula": "CH4", "space_group": "I-43m", "share_of_atoms": 0.592, "formation_energy_eV_per_atom": -0.258, "structure_is_from": "the Materials Project"}, {"formula": "C", "share_of_atoms": 0.303}, {"formula": "Cr(SH)S", "space_group": "Pnma", "share_of_atoms": 0.105, "formation_energy_eV_per_atom": -0.744, "structure_is_by_analogy": true}], "energy_above_that_mixture_meV_per_atom": 120}, "structure": {"cell": {"a": 7.923, "b": 10.239, "c": 10.584, "alpha": 62.75, "beta": 70.75, "gamma": 81.31}, "sites": [["Cr", "2i", 0.0608, 0.0854, 0.0643], ["C", "2i", 0.0105, 0.7928, 0.798], ["C", "2i", 0.0678, 0.7058, 0.9273], ["C", "2i", 0.0852, 0.3326, 0.9459], ["C", "2i", 0.0835, 0.4342, 0.7911], ["C", "2i", 0.0866, 0.2168, 0.6481], ["C", "2i", 0.106, 0.3369, 0.5086], ["C", "2i", 0.1248, 0.8604, 0.6402], ["C", "2i", 0.1804, 0.1977, 0.1542], ["C", "2i", 0.2391, 0.2716, 0.9961], ["C", "2i", 0.2403, 0.1606, 0.6946], ["C", "2i", 0.2527, 0.6566, 0.9338], ["C", "2i", 0.2722, 0.3999, 0.4185], ["C", "2i", 0.2959, 0.1279, 0.254], ["C", "2i", 0.4081, 0.2215, 0.6015], ["C", "2i", 0.4243, 0.3418, 0.464], ["C", "2i", 0.4281, 0.2925, 0.9], ["H", "2i", -0.0124, 0.3824, 0.4735], ["H", "2i", 0.0284, 0.5895, 0.2336], ["H", "2i", 0.0679, 0.5474, 0.7782], ["H", "2i", 0.0853, 0.9742, 0.583], ["H", "2i", 0.1118, 0.8022, 0.579], ["H", "2i", 0.206, 0.4275, 0.7083], ["H", "2i", 0.2404, 0.0234, 0.3452], ["H", "2i", 0.2658, 0.8603, 0.6319], ["H", "2i", 0.2628, 0.5376, 0.9706], ["H", "2i", 0.2855, 0.68, 0.0138], ["H", "2i", 0.2825, 0.4951, 0.3126], ["H", "2i", 0.3062, 0.1996, 0.3026], ["H", "2i", 0.3527, 0.7098, 0.8263], ["H", "2i", 0.4306, 0.1076, 0.1943], ["H", "2i", 0.4395, 0.308, 0.7886], ["H", "2i", 0.4453, 0.61, 0.6064], ["H", "2i", 0.4844, 0.3904, 0.8881], ["H", "2i", 0.5121, 0.1994, 0.9467], ["H", "2i", 0.4746, 0.8242, 0.3614], ["S", "2i", 0.1268, 0.8537, 0.2372], ["S", "2i", 0.2222, 0.0131, 0.8733]], "relaxed_in": "r²SCAN+rVV10", "before_relaxation": {"source": "a measured one from the Crystallography Open Database", "space_group": "P-1", "cell": {"a": 8.071, "b": 10.345, "c": 10.789, "alpha": 62.67, "beta": 70.21, "gamma": 80.98}, "sites": [["Cr", "2i", 0.0582, 0.0849, 0.0623], ["C", "2i", 0.0121, 0.7934, 0.8021], ["C", "2i", 0.0674, 0.7069, 0.9291], ["C", "2i", 0.0837, 0.3309, 0.9459], ["C", "2i", 0.084, 0.4334, 0.7926], ["C", "2i", 0.086, 0.2134, 0.6527], ["C", "2i", 0.1051, 0.3309, 0.514], ["C", "2i", 0.1269, 0.8576, 0.6458], ["C", "2i", 0.1754, 0.196, 0.1507], ["C", "2i", 0.2342, 0.2691, 0.9951], ["C", "2i", 0.2372, 0.1591, 0.6976], ["C", "2i", 0.2512, 0.6574, 0.9328], ["C", "2i", 0.2684, 0.3926, 0.4242], ["C", "2i", 0.29, 0.1264, 0.2487], ["C", "2i", 0.4024, 0.2196, 0.6047], ["C", "2i", 0.4175, 0.3371, 0.4686], ["C", "2i", 0.4226, 0.289, 0.9009], ["H", "2i", 0.0045, 0.3685, 0.4815], ["H", "2i", 0.0139, 0.5904, 0.2277], ["H", "2i", 0.0706, 0.5334, 0.7819], ["H", "2i", 0.0921, 0.9588, 0.5952], ["H", "2i", 0.1136, 0.8015, 0.5972], ["H", "2i", 0.1956, 0.4241, 0.7234], ["H", "2i", 0.2349, 0.0363, 0.3313], ["H", "2i", 0.2502, 0.8544, 0.6428], ["H", "2i", 0.2644, 0.5549, 0.9513], ["H", "2i", 0.274, 0.6685, 0.0111], ["H", "2i", 0.2786, 0.4734, 0.3317], ["H", "2i", 0.3046, 0.1933, 0.2856], ["H", "2i", 0.3353, 0.7164, 0.8385], ["H", "2i", 0.4055, 0.1042, 0.1933], ["H", "2i", 0.4287, 0.3065, 0.8021], ["H", "2i", 0.4705, 0.6207, 0.5937], ["H", "2i", 0.4725, 0.3724, 0.8958], ["H", "2i", 0.4898, 0.2011, 0.9431], ["H", "2i", 0.4955, 0.8196, 0.3654], ["S", "2i", 0.1247, 0.8556, 0.2319], ["S", "2i", 0.2205, 0.0132, 0.874]]}}, "measured": ["Measured at 193 K: a = 8.071 Å, b = 10.345 Å, c = 10.789 Å, α = 62.67°, β = 70.21° and γ = 80.98° (Inorganic Chemistry, 2002; COD 4319017). The relaxed volume is 4.3% smaller. In the measured cell, the relaxed fractional coordinates put every atom but H within 0.10 Å of its measured place, and every H within 0.23 Å. A measured place of H is often rough, above all where it was found with X-rays, which hardly see H and put it too near the atom that it is bonded to."], "notes_on_the_results": {"notes": ["DFT reaches this structure both by itself and after a learned potential has taken the relaxation's first steps. No distortion of lower symmetry was looked for, except any that an order of spins or orbitals brings, so the crystal may be unstable against one.", "Some of its opposed spins lie within one molecule or ion, so they may only be paired there, with no long-range order.", "Through its 3 S, Cr shares an edge with 1 Cr. That count leaves out C.", "The strongest bonds, judged by their lengths, form separate Cr₂C₃₂H₃₈S₄ groups, and the shortest contact between those is H–H at 2.25 Å. Between atoms other than H it is C–C at 3.46 Å.", "The formation energy is relative to antiferromagnetic bcc Cr, graphite, H₂ molecules and orthorhombic S₈.", "The band gap is indirect, from the zone-boundary point k = (0.5, 0, 0.5) to the zone-boundary point k = (0, 0, 0.5). The least direct gap lies at the zone-boundary point k = (0, 0, 0.5). Here k is in the reciprocal axes of the conventional cell."]}, "run_times": {"relaxation_and_ground_state": ["The learned potential PET-OMat, first guess at the structure, which DFT may not use (76 atoms): 43 s on 4 vCPUs (AMD EPYC).", "r²SCAN+rVV10 single point, 25 runs: from 10 s (76 atoms, 12 k-points, light settings) to 44 s (152 atoms, 6 k-points, spin-polarised, light settings) on 16 vCPUs, summing to 7.6 min.", "r²SCAN+rVV10 relaxation, 6 runs (76 atoms, spin-polarised): from 19 s (18 k-points, 2 steps) to 2.2 min (18 k-points, 12 steps) on 16 vCPUs (AMD EPYC), summing to 6.6 min.", "r²SCAN+rVV10 single point with band energies, 2 runs (76 atoms, 60 k-points, spin-polarised): 96 s (bands at 22 k-points) and 2.6 min (bands at 66 k-points) on 16 vCPUs (AMD EPYC).", "Together these used 4.9 vCPU-hours."]}}